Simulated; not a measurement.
{"formula": "IO2", "space_group": "P2_1/c", "property": "infrared spectrum", "method": {"name": "r²SCAN+rVV10, from the harmonic vibrations at Γ and the Born charges, with the response to a field in r²SCAN", "program": "dft", "known_error": "In our tests of r²SCAN on 200 measured infrared and Raman lines of 41 crystals, half of the frequencies were within 1.6% and nine in ten within 7%, soft ones worst, but no intensity was compared with a measurement."}, "notes": ["By symmetry, the optical modes are 18Ag + 18Bg, seen in Raman spectra alone; and 17Au + 16Bu, seen in infrared spectra alone.", "Only a few kinds of bond are examined in naming a mode's motion, so it may also stretch others.", "The lines are at their harmonic, transverse frequencies. Stability away from Γ wasn't calculated. Intensities are areas, averaged over directions and for a mole of the formula as it's written. A relative one has the largest as 100, and is null where symmetry forbids the line. Brackets give the direction of the field that is absorbed. Only the main shares of the kinetic energy are given.", "The values leave out spin–orbit coupling.", "The remaining notes are on the crystal's structure and ground state.", "The gap in r²SCAN+rVV10 is typically 20 to 30% too narrow, by our tests."], "values": {"infrared_active_lines": 33, "strongest_line_cm-1": 557, "its_intensity_km_per_mol": 370, "total_intensity_km_per_mol": 2393, "highest_polar_longitudinal_frequency_cm-1": 828, "lines": [{"frequency_cm-1": 46, "symmetry": "Ag", "relative_intensity": null, "raman_active": true, "kinetic_energy": "I 84%, O 16%"}, {"frequency_cm-1": 64, "symmetry": "Au (∥ b)", "relative_intensity": 5, "raman_active": false, "kinetic_energy": "I 88%"}, {"frequency_cm-1": 68, "symmetry": "Ag", "relative_intensity": null, "raman_active": true, "kinetic_energy": "I 81%, O 19%"}, {"frequency_cm-1": 69, "symmetry": "Bg", "relative_intensity": null, "raman_active": true, "kinetic_energy": "I 84%, O 16%"}, {"frequency_cm-1": 76, "symmetry": "Bu (⊥ b)", "relative_intensity": 10, "raman_active": false, "kinetic_energy": "I 80%, O 20%"}, {"frequency_cm-1": 80, "symmetry": "Bg", "relative_intensity": null, "raman_active": true, "kinetic_energy": "I 75%, O 25%"}, {"frequency_cm-1": 84, "symmetry": "Au (∥ b)", "relative_intensity": 3, "raman_active": false, "kinetic_energy": "I 57%, O 43%"}, {"frequency_cm-1": 87, "symmetry": "Bg", "relative_intensity": null, "raman_active": true, "kinetic_energy": "I 90%"}, {"frequency_cm-1": 88, "symmetry": "Ag", "relative_intensity": null, "raman_active": true, "kinetic_energy": "I 94%"}, {"frequency_cm-1": 106, "symmetry": "Bu (⊥ b)", "relative_intensity": 0, "raman_active": false, "kinetic_energy": "I 93%"}, {"frequency_cm-1": 108, "symmetry": "Bg", "relative_intensity": null, "raman_active": true, "kinetic_energy": "I 56%, O 44%"}, {"frequency_cm-1": 110, "symmetry": "Ag", "relative_intensity": null, "raman_active": true, "kinetic_energy": "I 71%, O 29%"}, {"frequency_cm-1": 113, "symmetry": "Au (∥ b)", "relative_intensity": 0, "raman_active": false, "kinetic_energy": "I 82%, O 18%"}, {"frequency_cm-1": 129, "symmetry": "Au (∥ b)", "relative_intensity": 15, "raman_active": false, "kinetic_energy": "I 59%, O 41%"}, {"frequency_cm-1": 136, "symmetry": "Bg", "relative_intensity": null, "raman_active": true, "kinetic_energy": "I 65%, O 35%"}, {"frequency_cm-1": 140, "symmetry": "Ag", "relative_intensity": null, "raman_active": true, "kinetic_energy": "I 85%, O 15%"}, {"frequency_cm-1": 143, "symmetry": "Ag", "relative_intensity": null, "raman_active": true, "kinetic_energy": "O 58%, I 42%"}, {"frequency_cm-1": 148, "symmetry": "Bu (⊥ b)", "relative_intensity": 8, "raman_active": false, "kinetic_energy": "O 53%, I 47%"}, {"frequency_cm-1": 153, "symmetry": "Au (∥ b)", "relative_intensity": 0, "raman_active": false, "kinetic_energy": "O 61%, I 39%"}, {"frequency_cm-1": 162, "symmetry": "Ag", "relative_intensity": null, "raman_active": true, "kinetic_energy": "O 52%, I 48%"}, {"frequency_cm-1": 167, "symmetry": "Bg", "relative_intensity": null, "raman_active": true, "kinetic_energy": "O 59%, I 41%"}, {"frequency_cm-1": 173, "symmetry": "Bu (⊥ b)", "relative_intensity": 8, "raman_active": false, "kinetic_energy": "I 57%, O 43%"}, {"frequency_cm-1": 177, "symmetry": "Bg", "relative_intensity": null, "raman_active": true, "kinetic_energy": "O 66%, I 34%"}, {"frequency_cm-1": 184, "symmetry": "Au (∥ b)", "relative_intensity": 0, "raman_active": false, "kinetic_energy": "I 60%, O 40%"}, {"frequency_cm-1": 190, "symmetry": "Bu (⊥ b)", "relative_intensity": 11, "raman_active": false, "kinetic_energy": "O 71%, I 29%"}, {"frequency_cm-1": 199, "symmetry": "Ag", "relative_intensity": null, "raman_active": true, "kinetic_energy": "O 82%, I 18%"}, {"frequency_cm-1": 204, "symmetry": "Bu (⊥ b)", "relative_intensity": 19, "raman_active": false, "kinetic_energy": "O 75%, I 25%"}, {"frequency_cm-1": 229, "symmetry": "Au (∥ b)", "relative_intensity": 1, "raman_active": false, "kinetic_energy": "O 68%, I 32%"}, {"frequency_cm-1": 236, "symmetry": "Bg", "relative_intensity": null, "raman_active": true, "kinetic_energy": "O 63%, I 37%"}, {"frequency_cm-1": 237, "symmetry": "Ag", "relative_intensity": null, "raman_active": true, "kinetic_energy": "O 98%"}, {"frequency_cm-1": 239, "symmetry": "Bu (⊥ b)", "relative_intensity": 3, "raman_active": false, "kinetic_energy": "O 79%, I 21%"}, {"frequency_cm-1": 251, "symmetry": "Au (∥ b)", "relative_intensity": 3, "raman_active": false, "kinetic_energy": "O 77%, I 23%"}, {"frequency_cm-1": 264, "symmetry": "Bu (⊥ b)", "relative_intensity": 60, "raman_active": false, "kinetic_energy": "O 74%, I 26%"}, {"frequency_cm-1": 265, "symmetry": "Bg", "relative_intensity": null, "raman_active": true, "kinetic_energy": "O 83%, I 17%"}, {"frequency_cm-1": 282, "symmetry": "Ag", "relative_intensity": null, "raman_active": true, "kinetic_energy": "O 84%, I 16%"}, {"frequency_cm-1": 304, "symmetry": "Bg", "relative_intensity": null, "raman_active": true, "kinetic_energy": "O 89%"}, {"frequency_cm-1": 307, "symmetry": "Au (∥ b)", "relative_intensity": 6, "raman_active": false, "kinetic_energy": "O 97%"}, {"frequency_cm-1": 308, "symmetry": "Au (∥ b)", "relative_intensity": 56, "raman_active": false, "kinetic_energy": "O 74%, I 26%"}, {"frequency_cm-1": 317, "symmetry": "Bu (⊥ b)", "relative_intensity": 23, "raman_active": false, "kinetic_energy": "O 92%"}, {"frequency_cm-1": 322, "symmetry": "Bg", "relative_intensity": null, "raman_active": true, "kinetic_energy": "O 71%, I 29%"}, {"frequency_cm-1": 334, "symmetry": "Ag", "relative_intensity": null, "raman_active": true, "kinetic_energy": "O 96%"}, {"frequency_cm-1": 349, "symmetry": "Ag", "relative_intensity": null, "raman_active": true, "kinetic_energy": "O 93%"}, {"frequency_cm-1": 352, "symmetry": "Au (∥ b)", "relative_intensity": 0, "raman_active": false, "kinetic_energy": "O 98%"}, {"frequency_cm-1": 358, "symmetry": "Ag", "relative_intensity": null, "raman_active": true, "kinetic_energy": "O 96%"}, {"frequency_cm-1": 361, "symmetry": "Bu (⊥ b)", "relative_intensity": 11, "raman_active": false, "kinetic_energy": "O 91%"}, {"frequency_cm-1": 371, "symmetry": "Bu (⊥ b)", "relative_intensity": 26, "raman_active": false, "kinetic_energy": "O 94%"}, {"frequency_cm-1": 376, "symmetry": "Au (∥ b)", "relative_intensity": 22, "raman_active": false, "kinetic_energy": "O 91%"}, {"frequency_cm-1": 379, "symmetry": "Bg", "relative_intensity": null, "raman_active": true, "kinetic_energy": "O 93%"}, {"frequency_cm-1": 396, "symmetry": "Bg", "relative_intensity": null, "raman_active": true, "kinetic_energy": "O 91%"}, {"frequency_cm-1": 402, "symmetry": "Ag", "relative_intensity": null, "raman_active": true, "kinetic_energy": "O 92%", "motion": "stretches I–O"}, {"frequency_cm-1": 407, "symmetry": "Au (∥ b)", "relative_intensity": 11, "raman_active": false, "kinetic_energy": "O 92%", "motion": "stretches I–O"}, {"frequency_cm-1": 415, "symmetry": "Bu (⊥ b)", "relative_intensity": 11, "raman_active": false, "kinetic_energy": "O 97%"}, {"frequency_cm-1": 420, "symmetry": "Bg", "relative_intensity": null, "raman_active": true, "kinetic_energy": "O 92%", "motion": "stretches I–O"}, {"frequency_cm-1": 538, "symmetry": "Ag", "relative_intensity": null, "raman_active": true, "kinetic_energy": "O 90%", "motion": "stretches I–O"}, {"frequency_cm-1": 557, "symmetry": "Bu (⊥ b)", "relative_intensity": 100, "raman_active": false, "kinetic_energy": "O 90%", "motion": "stretches I–O"}, {"frequency_cm-1": 588, "symmetry": "Bg", "relative_intensity": null, "raman_active": true, "kinetic_energy": "O 91%", "motion": "stretches I–O"}, {"frequency_cm-1": 594, "symmetry": "Au (∥ b)", "relative_intensity": 29, "raman_active": false, "kinetic_energy": "O 95%", "motion": "stretches I–O"}, {"frequency_cm-1": 604, "symmetry": "Bg", "relative_intensity": null, "raman_active": true, "kinetic_energy": "O 93%", "motion": "stretches I–O"}, {"frequency_cm-1": 615, "symmetry": "Au (∥ b)", "relative_intensity": 9, "raman_active": false, "kinetic_energy": "O 93%", "motion": "stretches I–O"}, {"frequency_cm-1": 626, "symmetry": "Ag", "relative_intensity": null, "raman_active": true, "kinetic_energy": "O 95%", "motion": "stretches I–O"}, {"frequency_cm-1": 631, "symmetry": "Bu (⊥ b)", "relative_intensity": 72, "raman_active": false, "kinetic_energy": "O 93%", "motion": "stretches I–O"}, {"frequency_cm-1": 694, "symmetry": "Bg", "relative_intensity": null, "raman_active": true, "kinetic_energy": "O 90%", "motion": "stretches I–O"}, {"frequency_cm-1": 705, "symmetry": "Au (∥ b)", "relative_intensity": 0, "raman_active": false, "kinetic_energy": "O 89%", "motion": "stretches I–O"}, {"frequency_cm-1": 719, "symmetry": "Bu (⊥ b)", "relative_intensity": 55, "raman_active": false, "kinetic_energy": "O 91%", "motion": "stretches I–O"}, {"frequency_cm-1": 726, "symmetry": "Ag", "relative_intensity": null, "raman_active": true, "kinetic_energy": "O 90%", "motion": "stretches I–O"}, {"frequency_cm-1": 757, "symmetry": "Bu (⊥ b)", "relative_intensity": 65, "raman_active": false, "kinetic_energy": "O 91%", "motion": "stretches I–O"}, {"frequency_cm-1": 759, "symmetry": "Ag", "relative_intensity": null, "raman_active": true, "kinetic_energy": "O 91%", "motion": "stretches I–O"}, {"frequency_cm-1": 827, "symmetry": "Au (∥ b)", "relative_intensity": 2, "raman_active": false, "kinetic_energy": "O 90%", "motion": "stretches I–O"}, {"frequency_cm-1": 831, "symmetry": "Bg", "relative_intensity": null, "raman_active": true, "kinetic_energy": "O 90%", "motion": "stretches I–O"}]}, "structure": {"cell": {"a": 7.663, "b": 6.682, "c": 8.267, "beta": 116.2}, "sites": [["I", "4e", 0.1381, 0.1305, 0.3106], ["I", "4e", 0.3234, 0.7433, 0.1398], ["O", "4e", 0.0588, 0.7428, 0.5067], ["O", "4e", 0.3098, 0.0516, 0.2097], ["O", "4e", 0.3148, 0.0482, 0.5528], ["O", "4e", 0.3199, 0.6492, 0.3415]], "relaxed_in": "r²SCAN+rVV10", "starting_structure": "a measured one from the Crystallography Open Database"}, "ground_state": {"method": "r²SCAN+rVV10", "program": "dft", "energy_above_hull_meV_per_atom": 13, "magnetic_order": "none"}, "notes_on_the_results": {"notes": ["The Born charges, as means over directions and each element's atoms, are 3.96 for I and −1.98 for O. A line's dipole needn't follow from the mean Born charges, since their principal values run from 0.41 to 7.12 for I and from −3.91 to −0.73 for O."]}, "run_times": {"this_property": ["r²SCAN+rVV10 finite-difference Γ-point phonons with their ground state (24 atoms, 40 k-points): 5.9 min on 16 vCPUs (Intel Xeon).", "r²SCAN DFPT permittivity and Born charges with their ground state (24 atoms, 40 k-points, further k-points of its own for the field's response): 42 s on 16 vCPUs (Intel Xeon).", "Together these used 1.8 vCPU-hours."]}}